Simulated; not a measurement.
{"formula": "YPd4Au3O12", "space_group": "Im-3", "property": "band gap", "method": {"name": "HSE06, without phonons or spin–orbit coupling, but for the values that name the coupling", "program": "dft", "known_error": "In our tests HSE06 closed several narrow gaps, of up to 0.3 eV, and an optical one of 0.75 eV. A zero can also be false where the real crystal has a lower symmetry."}, "notes": ["The calculation keeps the crystal's symmetry, so it could miss a gap that needs orbitals or charges to order, or atoms to pair."], "structure": {"cell": {"a": 7.707}, "sites": [["Y", "2a", 0, 0, 0], ["Pd", "8c", 0.25, 0.25, 0.25], ["Au", "6b", 0, 0.5, 0.5], ["O", "24g", 0, 0.1646, 0.2948]], "relaxed_in": "r²SCAN", "starting_structure": "a calculated one from the Open Quantum Materials Database"}, "values": {"band_gap_eV": 0.0, "band_gap_with_spin_orbit_eV": 0.0}, "ground_state": {"method": "r²SCAN", "program": "dft", "energy_above_hull_meV_per_atom": 50, "band_gap_eV": 0.0, "band_gap_with_spin_orbit_eV": 0.0, "magnetic_order": "none"}, "notes_on_the_results": {"notes": ["When HSE06 is made self-consistent with spin–orbit coupling, there is still no gap."]}, "run_times": {"this_property": ["HSE06 single point with band energies (20 atoms, 4×4×4 k-mesh, bands at 3 k-points): 32 s on 16 vCPUs (AMD EPYC).", "HSE06 single point (20 atoms, 4×4×4 k-mesh): 19 s on 16 vCPUs (AMD EPYC).", "r²SCAN+SOC single point with band energies (20 atoms, 5×5×5 k-mesh, with a search for the band edges over many further k-points): 13 s on 16 vCPUs (AMD EPYC).", "HSE06+SOC single point (20 atoms, 4×4×4 k-mesh): 3.0 min on 32 vCPUs (AMD EPYC).", "Together these used 1.9 vCPU-hours."]}}